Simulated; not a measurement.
{"formula": "Ge4Te3S", "space_group": "P2/c", "property": "large polarons", "method": {"name": "r²SCAN+rVV10, by Fröhlich's model and Feynman's solution of it, from the band masses, the Born charges and the vibrations at Γ, with the response to a field in r²SCAN", "program": "dft", "known_error": "In our tests on six simple semiconductors and halides, the electrons' coupling lay within 20% of the value that follows from measurements in five (listed by Devreese, arXiv:cond-mat/0004497) and was half of it in CuCl (whose measured phonon we took from memory), and holes, edges of d or f bands and compounds of Pb, Bi or Po weren't tested."}, "notes": ["Spin–orbit coupling is left out. Where an edge is made of the levels of Te, other than s levels, it can change that carrier's mass severalfold, and the other values change with the mass.", "Masses are in electron masses, at the polar phonons' energy from each band edge, and α is the Fröhlich coupling. The model leaves out short-range forces, which can trap a carrier whatever its α.", "Here k is in the reciprocal vectors of the cell that is given."], "caution": "Some of these results are doubtful; see the notes after them.", "values": {"electron_frohlich_coupling": null, "electron_polaron_binding_meV": null, "electron_polaron_mass_m_e": null, "hole_frohlich_coupling": null, "hole_polaron_binding_meV": null, "hole_polaron_mass_m_e": null, "mean_longitudinal_polar_phonon_meV": null}, "structure": {"cell": {"a": 7.114, "b": 8.612, "c": 7.163, "beta": 110.44}, "sites": [["Ge", "4g", 0.2469, 0.1478, 0.4915], ["Ge", "4g", 0.2774, 0.3375, 0.0244], ["Te", "2e", 0, 0.3674, 0.25], ["Te", "2e", 0, 0.8782, 0.25], ["Te", "2f", 0.5, 0.622, 0.25], ["S", "2f", 0.5, 0.1541, 0.25]], "relaxed_in": "r²SCAN+rVV10", "starting_structure": "a calculated one from the Alexandria database"}, "ground_state": {"method": "r²SCAN+rVV10", "program": "dft", "energy_above_hull_meV_per_atom": 79, "magnetic_order": "none"}, "notes_on_the_results": {"notes": ["A vibration at Γ is imaginary, at 104i cm⁻¹, so the crystal would distort. That vibration's kinetic energy is 56% Ge, 26% S and 18% Te.", "ε∞ is 43.22. What follows is for the undistorted crystal, and leaves out any vibration that stays imaginary with the long wave's own field. By the others, 1/ε∞ − 1/ε₀, as a mean over directions, is 0.0255. The longitudinal polar modes that screen most lie between 6 and 22 meV. One mean stands for them only roughly. Of all this, only ε∞ counts as a value.", "Electrons, at Γ: the conductivity mass is 0.090, and α uses ⟨√m⟩² = 0.16. Summed over the polar modes, α is 0.32, and with a mean phonon of 15 meV the length √(ħ/2mω) is 39.4 Å. The polaron is bound by 4.8 meV, and its mass is 0.10. With the band's anisotropy, the coupling is taken to add to the polaron's mass as α = 0.59 would in a round band. By direction and band, the masses run from about 0.030 to 1.1 or more, so one mass stands for them only roughly. None of these numbers for the electrons counts as a value, since the crystal would distort, and since in r²SCAN+rVV10 another valley at a point near k = (0.36, 0.01, −0.53), or a flat stretch of the band, lies within 0.05 eV of their edge, and the model leaves that out.", "Holes, at a point near k = (0.43, 0.01, −0.39): the conductivity mass is 0.080, and α uses ⟨√m⟩² = 0.095. Summed over the polar modes, α is 0.25, and with a mean phonon of 15 meV the length √(ħ/2mω) is 52.3 Å. The polaron is bound by 3.6 meV, and its mass is 0.085. With the band's anisotropy, the coupling is taken to add to the polaron's mass as α = 0.30 would in a round band. By direction and band, the masses run from about 0.046 to 0.39 or more, so one mass stands for them only roughly. Another valley at Γ, 0.08 eV further from the gap, is left out. None of these numbers for the holes counts as a value, since the crystal would distort.", "With so narrow a calculated gap, ε∞ and a light band's mass can be far off, and the polarons' values with them.", "The remaining notes are on the crystal's structure and ground state.", "In r²SCAN+rVV10, a gap as narrow as this crystal's is often half the real one, or less."]}, "run_times": {"this_property": ["r²SCAN+rVV10 finite-difference Γ-point phonons with their ground state (16 atoms, 120 k-points): 18 s on one H100 GPU.", "r²SCAN DFPT permittivity and Born charges with their ground state (16 atoms, 120 k-points, 960-point k-mesh for the density and further k-points of its own for the field's response): 27 s on one H100 GPU.", "r²SCAN+rVV10 single point with band energies, 9 runs (16 atoms, 60 k-points): from 6 s (bands at 1 k-point) to 46 s (bands at 393 k-points) on 16 vCPUs (AMD EPYC), summing to 2.1 min.", "Together these used 33 vCPU-minutes and 45 s of an H100."]}}